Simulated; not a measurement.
{"formula": "Nb6RuPd", "space_group": "Pm-3", "property": "surface energy and work function", "of": {"face": "(1 0 0)", "terminations": ["half a plane of Nb, with Nb2Ru at 1.27 Å beneath it as cut", "half a plane of Nb, with Nb2Pd at 1.30 Å beneath it as cut"]}, "method": {"name": "r²SCAN on a slab", "program": "dft", "known_error": "In our r²SCAN tests, work functions were 0.2 eV too low on average and up to 0.7 (37 faces of 16 crystals), and five elements' mean surface energies within 21% of measurement; compounds' are untested."}, "notes": ["The surface stress is rough: in our test on one face of a metal, it went from 0.8 to 1.9 N/m with the mesh and the thickness.", "The cut leaves half of one plane on each side, and a face that ends in a whole plane can have very different values.", "The cut breaks 33.8 Nb–Nb (2.55 to 3.16 Å), 11.3 Nb–Pd (2.89 Å) and 11.3 Nb–Ru (2.88 Å) bonds per nm², for the two new faces together.", "The slab's two sides differ, so its energy and stress are their means, and any pair of numbers is in the order of the terminations.", "The slab is bare and stoichiometric. A learned potential (PET-OMat) chose its cut and starting positions, from which r²SCAN relaxed it, with its middle held. A reconstruction may have been missed, and no other thickness was tried."], "structure": {"cell": {"a": 5.159}, "sites": [["Nb", "6f", 0.2471, 0, 0.5], ["Ru", "1a", 0, 0, 0], ["Pd", "1b", 0.5, 0.5, 0.5]], "relaxed_in": "r²SCAN", "starting_structure": "a calculated one, made by putting other elements into a structure from the Materials Project or the Crystallography Open Database and relaxing it with the learned potential PET-OMat", "slab": {"atoms": 48, "thickness_A": 15.5, "surface_cell": {"a": 5.16, "b": 10.32, "gamma": 90.0}}}, "values": {"mean_surface_energy_J_per_m2": 2.62, "work_function_eV": [4.15, 4.06], "mean_tensile_surface_stress_averaged_over_directions_N_per_m": 2.7, "outer_atoms_move_out_from_slab_middle_A": [{"Nb": -0.12}, {"Nb": -0.17}]}, "ground_state": {"method": "r²SCAN", "program": "dft", "energy_above_hull_meV_per_atom": 15, "magnetic_order": "none"}, "notes_on_the_results": {"notes": ["Another cut of this face gives 2.59 J/m², as the mean of its two sides."]}, "run_times": {"this_property": ["The learned potential PET-OMat, first guess at the structure, which DFT may not use (8 atoms): 10 s on 4 vCPUs (AMD EPYC).", "The learned potential PET-OMat, screening and relaxations of candidate slabs, 3 runs (at most 112 atoms): from 46 s (1 face) to 2.1 min (9 faces) on 16 vCPUs (AMD EPYC), summing to 3.7 min.", "r²SCAN relaxation in a fixed cell (24 atoms, 49 k-points, cell with vacuum, 6 steps): 2.0 min on 4 vCPUs (Intel Xeon 6975P-C).", "r²SCAN relaxation in a fixed cell, 4 runs (cell with vacuum): from 57 s (32 atoms, 25 k-points, 6 steps) to 2.0 min (48 atoms, 28 k-points, 7 steps) on 16 vCPUs, summing to 5.9 min.", "r²SCAN relaxation in a fixed cell (64 atoms, 15 k-points, cell with vacuum, 7 steps): 8 s on one H100 GPU.", "r²SCAN single point, 9 runs: from 42 s (8 atoms, 1,573 k-points) to 12 min (48 atoms, 66 k-points, cell with vacuum) on 4 vCPUs, summing to 31 min.", "r²SCAN single point, 3 runs (cell with vacuum): from 41 s (32 atoms, 64 k-points) to 3.2 min (64 atoms, 40 k-points) on 16 vCPUs, summing to 4.7 min.", "Together these used 6.0 vCPU-hours and 8 s of an H100.", "These runs were for 6 cuts of its faces together."]}}